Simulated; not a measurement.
{"formula": "GeRuSe", "space_group": "Pmn2_1", "property": "refractive index and optical absorption", "method": {"name": "r²SCAN by independent particles, moved to HSE06's gap, without excitons, local fields, phonons or spin–orbit coupling", "program": "our DFT code", "known_error": "In our tests on 54 crystals with direct gaps over 1.2 eV, it missed the refractive index measured below the gap by 3% on average, while Abbe numbers were about a quarter too high, and absorption near the edge was often only half the measured."}, "notes": ["The onsets share the error of HSE06's gap. In our tests on 13 compounds of Ru, Rh or Os without moments, to which it gave under 2.3 eV, HSE06's gap was always wider than the measured one, by 0.35 eV on average.", "Coordinates of k are in the reciprocal axes of the conventional cell."], "values": {"refractive_index_at_long_wavelengths": 4.08, "electronic_permittivity": 16.6, "refractive_index_at_589_nm": 5.15, "refractive_index_at_589_nm_by_polarisation": {"along a": 4.85, "along b": 5.03, "along c": 5.62}, "birefringence_at_long_wavelengths": 0.507, "birefringence_at_589_nm": 0.77, "abbe_number": null, "onset_of_direct_absorption_at_1_per_μm_eV": 1.5, "onset_above_band_gap_eV": 0.35, "onset_of_direct_absorption_at_10_per_μm_eV": 1.85, "direct_absorption_at_589_nm_per_μm": 26, "efficiency_of_an_ideal_solar_cell_0.5_μm_thick_by_direct_absorption_percent": 22.5}, "structure": {"cell": {"a": 3.025, "b": 5.504, "c": 6.245}, "sites": [["Ge", "2a", 0, 0.0681, 0], ["Ru", "2a", 0, 0.2595, 0.348], ["Se", "2a", 0, 0.4218, 0.728]], "relaxed_in": "r²SCAN", "starting_structure": "a calculated one from the Alexandria database"}, "ground_state": {"method": "r²SCAN", "program": "our DFT code", "energy_above_hull_meV_per_atom": 34, "magnetic_order": "none"}, "repeats": [{"of": "an absorption spectrum", "report": ["Where the record gives no value, any figure that this repeat has for it isn't a value either.", "Optical spectrum by independent particles, in VASP with r²SCAN, on the structure that r²SCAN relaxed in our DFT code, without excitons, local fields, phonons or spin–orbit coupling. It takes from our DFT code what the highest bands add to ε₁. VASP's own direct gap at our DFT code's k-point is 0.91 eV, against 0.91 in our DFT code. VASP's spectrum is moved to the first run's gaps in HSE06, which weren't repeated here. VASP's usual k-meshes left some of the spectrum's values unsettled, so they are all from a denser run.", "It gives: Kane energy of the transition across the least direct gap, 0.28 eV; photon energy at which absorption reaches 1 per μm, 1.52 eV; height of the onset of absorption above the band gap, 0.37 eV; spread of the onset of absorption between polarisations, 0.18 eV; refractive index at 589 nm, 5.21; electronic permittivity by independent particles, 16.56; long-wave birefringence by independent particles, 0.502; limiting solar efficiency of a film 500 nm thick, 22.0%.", "What follows moves so much on a coarser k-mesh that VASP's result doesn't count as converged, and so it is set aside: absorption coefficient at 589 nm, 23.21 per μm (21.38 per μm on the coarser); birefringence at 589 nm, 0.875 (0.918 on the coarser)."]}], "notes_on_the_results": {"notes": ["Every transition is moved up by 0.57 eV, which makes the least direct gap 1.49 eV, as in HSE06. The band gap in HSE06 is 1.15 eV, and without phonons nothing is absorbed between the two.", "The transition across r²SCAN's least direct gap, at a point near k = (0.24, 0, 0.3), is weak: its Kane energy 2|p|²/m is 0.28 eV, as a mean over polarisations (0.03 along a, 0.00 along b and 0.82 along c). The first transition at that point whose mean Kane energy is 1 eV or more lies 1.47 eV higher.", "Some polarisation reaches 1 per μm at 1.49 eV, and at 1.66 eV all of them do, a spread of 0.17 eV. By axis, it is first reached at 1.65 eV along a, 1.66 eV along b and 1.49 eV along c.", "Up to 8 eV, the mean ε₂, smoothed, has a peak of 22 at 4.2 eV.", "Light of 589 nm lies above the direct gap, so the index there is the real part of a complex one, which we haven't tested and which can change fast with the wavelength. The mean index doesn't rise from 656 nm to 486, where it is 5.09 and 4.61, so it has no Abbe number.", "Sunlight (AM1.5G) offers 42.5 mA/cm² above the band gap of 1.15 eV, of which a film 500 nm thick on a mirror, with no reflection at its front, absorbs 28.9 by direct transitions. With only the radiative loss of a perfect absorber with that gap, a film's efficiency would be 22.5%. With so indirect a gap a real film also absorbs with a phonon's help, as silicon does, and could be far more efficient.", "The remaining notes are on the crystal's structure and ground state.", "At its size, the gap in r²SCAN is typically 20 to 40% too narrow, by our tests, and can be under half the real one."]}, "run_times": {"this_property": ["Our DFT code, HSE06 single point with band energies (6 atoms, 180 k-points, bands at 10 k-points): 35 s on 16 vCPUs (AMD EPYC).", "Our DFT code, HSE06 single point (6 atoms, 180 k-points): 40 s on 16 vCPUs (AMD EPYC).", "Our DFT code, r²SCAN single point with independent-particle optics, 2 runs (6 atoms, 320 k-points): 25 s (1 k-point for the optics, 19 empty bands) and 3.8 min (32 empty bands) on 4 vCPUs (AMD EPYC).", "Together these used 37 vCPU-minutes."]}}